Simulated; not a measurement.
{"pair": "Sr–Pd", "atomic_numbers": [38, 46], "series": ["Short-range repulsion between Sr and another atom", "Short-range repulsion between Pd and another atom"], "about": "The energy of two neutral atoms as they're pushed together, over that of the separate atoms in the same method. It sets how an ion scatters and slows in plasma etching, sputtering and implantation. Each value is that of the lowest electronic state found with the nuclei at rest. A real collision can be too fast to stay in that state, and can eject electrons, and in a solid the neighbours change the last few eV.", "method": "All-electron calculations in PySCF, spin-unrestricted, with scalar relativity (spin-free X2C), Gaussian nuclei, density fitting and no spin–orbit coupling. The basis is Dyall's uncontracted all-electron triple-zeta one, to which we added even-tempered diffuse functions, and d and f functions in its gaps. It has no counterpoise correction. Of the functionals, r²SCAN is the main one, and only ωB97M-V has a term for dispersion.", "search": "At each distance r²SCAN searched the spins and the numbers of filled σ, π, δ and φ orbitals, in the like double-zeta basis, with real orbitals and the symmetry C2v. It moved one electron at a time, tried the neighbouring distances' configurations and orbitals, and tried opposite spins on the two atoms. The other methods ranked up to twelve of its configurations within 2 eV of its lowest, in that basis. Its own lowest few and each of theirs were then run in the triple-zeta basis, where each method gives its lowest. They all start from r²SCAN's orbitals, so they can miss a state that it puts higher or lacks, as where Hartree–Fock would part the two spins further, or slide into another of the same symmetry. No solution's stability was tested, so one may be a saddle point, and too high. For each free atom, up to eight within 2 eV were run in every method. A d-block atom was also run from every high-spin filling of its s and d orbitals, and of their hybrids. Under about 100 eV, Hartree–Fock then made a like search of its own for the pair, and gives the lower of its two results. MP2 and CCSD(T) weren't run on that search's states.", "correlated_methods": "CCSD(T) is unrestricted MP2 in the triple-zeta basis, plus the difference between CCSD(T) and MP2 in the double-zeta one, without its highest empty orbitals. For the pair it's the lowest over the configurations that are lowest in r²SCAN, ωB97M-V or MP2. A run with an amplitude over 0.6 has broken down, and isn't counted, for the pair or for an atom. CCSD(T) also needs the same Hartree–Fock determinant in both bases. So under 100 eV it isn't given where a jump in the difference between their MP2 correlation energies suggests otherwise, as at about 0.2% of points. MP2 and CCSD(T) correlate the outer 26 of the 84 electrons, and are given only at distances where a gap still lies between those and the rest. In MP2 tests of four heavy pairs that freeze shallow shells, that raised the repulsion by up to 4% at 20 to 110 eV, and by up to 16% at a few eV.", "formulas": "ZBL, Kr–C and Molière aren't calculations of this pair. They're the general screened Coulomb formulas that simulators of sputtering and implantation use, with the last two on Firsov's screening length, as in SDTrimSP's manual (Mutzke et al., report IPP 2019-02).", "numerical_checks": "A sample of 89 pairs was searched again, about twice as widely. Atoms with open d shells are the hardest to search, and there is one such atom in 39 of those pairs, and two in 14. Of the sample's 1845 distances, the second search was over 0.05 eV lower at 5 (at worst by 0.08 eV, for Mg–La at 2.2 Å, or 4% of its energy of 2.11 eV), and the first at 4 (at worst by 0.12 eV, for Br–Zr at 2 Å, or 7.1% of its energy of -1.67 eV). At 24 test geometries of 12 pairs, a much finer grid, exact integrals on the same density, and dropping fewer nearly dependent functions each moved r²SCAN's repulsion by at most 0.004 eV, and at most 0.7%.", "lab_check": "This sort of pair hasn't been checked against measurements, which we have only for pairs of noble gases. Pairs of noble gases missed our check against 26 curves of 14 pairs, which were fitted to the scattering of fast beams between 1954 and 1974, and mostly come from one review (Leonas, Sov. Phys. Usp. 15, 266 (1973)). At the middles of those curves, from 0.4 to 78 eV, r²SCAN's closest approach is off by a mean 5.4% (the mark was 5%, the signed mean is +3.7% and the worst 13%), CCSD(T)'s by 5.4% and the ZBL formula's by 9.7%. In its changes between pairs, of a mean 0.61 Å, r²SCAN is off by 21% (the mark was a third), with the right sign in 219 of the 222 over 0.1 Å.", "doubts": ["Some of these results are doubtful; see the notes after them."], "free_atoms_in_r²SCAN": {"Sr": {"spin": 0, "highest_filled_level_eV": -3.58}, "Pd": {"spin": 0, "highest_filled_level_eV": -4.03, "spin_in_other_methods": {"Hartree–Fock": 2}}}, "energies_eV": [{"distance_Å": 0.3, "r²SCAN": 10450.7, "LDA": 10425.1, "PBE0": 10444.6, "ωB97M-V": 10451.5, "Hartree–Fock": 10462.7, "ZBL": 10719.3, "Kr–C": 10233.4, "Molière": 10849.3}, {"distance_Å": 0.35, "r²SCAN": 7100.5, "LDA": 7078.9, "PBE0": 7095.9, "ωB97M-V": 7101.7, "Hartree–Fock": 7112.6, "ZBL": 7182.8, "Kr–C": 6851.8, "Molière": 7597.4}, {"distance_Å": 0.4, "r²SCAN": 5038.2, "LDA": 5021.4, "PBE0": 5036.0, "ωB97M-V": 5040.4, "Hartree–Fock": 5053.5, "ZBL": 4981.5, "Kr–C": 4736.7, "Molière": 5486.9}, {"distance_Å": 0.45, "r²SCAN": 3539.3, "LDA": 3526.7, "PBE0": 3537.4, "ωB97M-V": 3540.9, "Hartree–Fock": 3546.6, "MP2": 3543.9, "CCSD(T)": 3544.3, "ZBL": 3551.2, "Kr–C": 3360.2, "Molière": 4050.6}, {"distance_Å": 0.5, "r²SCAN": 2551.2, "LDA": 2540.1, "PBE0": 2549.4, "ωB97M-V": 2552.1, "Hartree–Fock": 2557.6, "MP2": 2553.0, "CCSD(T)": 2553.8, "ZBL": 2588.9, "Kr–C": 2435.2, "Molière": 3039.0}, {"distance_Å": 0.6, "r²SCAN": 1438.9, "LDA": 1431.3, "PBE0": 1438.4, "ωB97M-V": 1440.6, "Hartree–Fock": 1445.3, "MP2": 1441.3, "CCSD(T)": 1441.9, "ZBL": 1449.8, "Kr–C": 1346.6, "Molière": 1770.1}, {"distance_Å": 0.7, "r²SCAN": 864.9, "LDA": 858.9, "PBE0": 864.6, "ωB97M-V": 866.6, "Hartree–Fock": 870.6, "MP2": 867.6, "CCSD(T)": 868.0, "ZBL": 855.7, "Kr–C": 785.0, "Molière": 1064.0}, {"distance_Å": 0.8, "r²SCAN": 524.9, "LDA": 520.0, "PBE0": 524.6, "ωB97M-V": 526.4, "Hartree–Fock": 530.1, "MP2": 526.5, "CCSD(T)": 527.2, "ZBL": 525.1, "Kr–C": 475.7, "Molière": 653.7}, {"distance_Å": 0.9, "r²SCAN": 315.3, "LDA": 311.7, "PBE0": 315.3, "ωB97M-V": 316.8, "Hartree–Fock": 319.6, "MP2": 316.2, "CCSD(T)": 316.9, "ZBL": 332.2, "Kr–C": 296.7, "Molière": 408.1}, {"distance_Å": 1.0, "r²SCAN": 191.1, "LDA": 188.4, "PBE0": 191.3, "ωB97M-V": 192.5, "Hartree–Fock": 194.8, "MP2": 191.6, "CCSD(T)": 192.3, "ZBL": 215.6, "Kr–C": 189.0, "Molière": 258.0}, {"distance_Å": 1.1, "r²SCAN": 117.7, "LDA": 115.6, "PBE0": 118.0, "ωB97M-V": 119.2, "Hartree–Fock": 121.2, "MP2": 118.0, "CCSD(T)": 118.7, "ZBL": 143.0, "Kr–C": 122.4, "Molière": 164.8}, {"distance_Å": 1.2, "r²SCAN": 73.28, "LDA": 71.51, "PBE0": 73.68, "ωB97M-V": 74.72, "Hartree–Fock": 76.74, "MP2": 73.38, "CCSD(T)": 74.16, "ZBL": 96.75, "Kr–C": 80.24, "Molière": 106.1}, {"distance_Å": 1.3, "r²SCAN": 45.58, "LDA": 44.01, "PBE0": 46.04, "ωB97M-V": 47.04, "Hartree–Fock": 49.03, "MP2": 45.59, "CCSD(T)": 46.42, "ZBL": 66.61, "Kr–C": 53.12, "Molière": 68.82}, {"distance_Å": 1.4, "r²SCAN": 27.94, "LDA": 26.52, "PBE0": 28.46, "ωB97M-V": 29.44, "Hartree–Fock": 31.33, "MP2": 27.89, "CCSD(T)": 28.76, "ZBL": 46.61, "Kr–C": 35.44, "Molière": 44.89}, {"distance_Å": 1.5, "r²SCAN": 16.59, "LDA": 15.31, "PBE0": 17.18, "ωB97M-V": 18.15, "Hartree–Fock": 19.92, "MP2": 16.54, "CCSD(T)": 17.4, "ZBL": 33.1, "Kr–C": 23.79, "Molière": 29.44}, {"distance_Å": 1.6, "r²SCAN": 9.298, "LDA": 8.134, "PBE0": 9.946, "ωB97M-V": 10.9, "Hartree–Fock": 12.57, "MP2": 9.283, "CCSD(T)": 10.1, "ZBL": 23.83, "Kr–C": 16.06, "Molière": 19.39}, {"distance_Å": 1.8, "r²SCAN": 1.681, "LDA": 0.714, "PBE0": 2.395, "ωB97M-V": 3.301, "Hartree–Fock": 4.865, "MP2": 1.879, "CCSD(T)": 2.459, "ZBL": 12.79, "Kr–C": 7.406, "Molière": 8.506}, {"distance_Å": 2.0, "r²SCAN": -1.323, "LDA": -2.132, "PBE0": -0.599, "ωB97M-V": 0.221, "Hartree–Fock": 1.724, "MP2": -0.875, "CCSD(T)": -0.579, "ZBL": 7.145, "Kr–C": 3.462, "Molière": 3.778}, {"distance_Å": 2.2, "r²SCAN": -2.411, "LDA": -3.09, "PBE0": -1.713, "ωB97M-V": -0.999, "Hartree–Fock": 0.383, "MP2": -1.81, "CCSD(T)": -1.711, "ZBL": 4.114, "Kr–C": 1.636, "Molière": 1.695}], "closest_approach": {"about": "The turning point of a head-on collision with that energy in the centre-of-mass frame, by interpolating each method's energies.", "values": [{"energy_eV": 1, "distance_Å": {"r²SCAN": 1.832, "LDA": 1.787, "PBE0": 1.871, "ωB97M-V": 1.929, "Hartree–Fock": 2.081, "MP2": 1.845, "CCSD(T)": 1.873, "ZBL": 2.751, "Kr–C": 2.332, "Molière": 2.333}, "formulas'_errors_in_%_of_r²SCAN's_distance": {"ZBL": 50.2, "Kr–C": 27.3, "Molière": 27.3}, "of_the_methods_but_Hartree–Fock": {"spread_in_%_of_r²SCAN's_distance": 7.8, "against_ZBL": "all stop the atoms closer together"}}, {"energy_eV": 3, "distance_Å": {"r²SCAN": 1.749, "LDA": 1.716, "PBE0": 1.775, "ωB97M-V": 1.813, "Hartree–Fock": 1.899, "MP2": 1.753, "CCSD(T)": 1.778, "ZBL": 2.319, "Kr–C": 2.038, "Molière": 2.057}, "formulas'_errors_in_%_of_r²SCAN's_distance": {"ZBL": 32.6, "Kr–C": 16.5, "Molière": 17.7}, "of_the_methods_but_Hartree–Fock": {"spread_in_%_of_r²SCAN's_distance": 5.6, "against_ZBL": "all stop the atoms closer together"}}, {"energy_eV": 10, "distance_Å": {"r²SCAN": 1.588, "LDA": 1.569, "PBE0": 1.599, "ωB97M-V": 1.616, "Hartree–Fock": 1.649, "MP2": 1.588, "CCSD(T)": 1.602, "ZBL": 1.883, "Kr–C": 1.722, "Molière": 1.76}, "formulas'_errors_in_%_of_r²SCAN's_distance": {"ZBL": 18.6, "Kr–C": 8.4, "Molière": 10.9}, "of_the_methods_but_Hartree–Fock": {"spread_in_%_of_r²SCAN's_distance": 3.0, "against_ZBL": "all stop the atoms closer together"}}, {"energy_eV": 30, "distance_Å": {"r²SCAN": 1.386, "LDA": 1.376, "PBE0": 1.389, "ωB97M-V": 1.396, "Hartree–Fock": 1.41, "MP2": 1.385, "CCSD(T)": 1.391, "ZBL": 1.53, "Kr–C": 1.442, "Molière": 1.495}, "formulas'_errors_in_%_of_r²SCAN's_distance": {"ZBL": 10.4, "Kr–C": 4.0, "Molière": 7.9}, "of_the_methods_but_Hartree–Fock": {"spread_in_%_of_r²SCAN's_distance": 1.4, "against_ZBL": "all stop the atoms closer together"}}, {"energy_eV": 100, "distance_Å": {"r²SCAN": 1.134, "LDA": 1.13, "PBE0": 1.135, "ωB97M-V": 1.137, "Hartree–Fock": 1.142, "MP2": 1.135, "CCSD(T)": 1.136, "ZBL": 1.191, "Kr–C": 1.148, "Molière": 1.214}, "formulas'_errors_in_%_of_r²SCAN's_distance": {"ZBL": 5.0, "Kr–C": 1.2, "Molière": 7.0}, "of_the_methods_but_Hartree–Fock": {"spread_in_%_of_r²SCAN's_distance": 0.6, "against_ZBL": "all stop the atoms closer together"}}, {"energy_eV": 300, "distance_Å": {"r²SCAN": 0.91, "LDA": 0.908, "PBE0": 0.91, "ωB97M-V": 0.911, "Hartree–Fock": 0.913, "MP2": 0.91, "CCSD(T)": 0.911, "ZBL": 0.923, "Kr–C": 0.898, "Molière": 0.967}, "formulas'_errors_in_%_of_r²SCAN's_distance": {"ZBL": 1.5, "Kr–C": -1.3, "Molière": 6.3}, "of_the_methods_but_Hartree–Fock": {"spread_in_%_of_r²SCAN's_distance": 0.4, "against_ZBL": "all stop the atoms closer together"}}, {"energy_eV": 1000, "distance_Å": {"r²SCAN": 0.671, "LDA": 0.67, "PBE0": 0.671, "ωB97M-V": 0.671, "Hartree–Fock": 0.672, "MP2": 0.672, "CCSD(T)": 0.672, "ZBL": 0.67, "Kr–C": 0.654, "Molière": 0.713}, "formulas'_errors_in_%_of_r²SCAN's_distance": {"ZBL": -0.2, "Kr–C": -2.5, "Molière": 6.2}, "of_the_methods_but_Hartree–Fock": {"spread_in_%_of_r²SCAN's_distance": 0.3, "against_ZBL": "all stop the atoms farther apart"}}, {"energy_eV": 3000, "distance_Å": {"r²SCAN": 0.4747, "LDA": 0.4741, "PBE0": 0.4746, "ωB97M-V": 0.4748, "Hartree–Fock": 0.4751, "MP2": 0.4748, "CCSD(T)": 0.4748, "ZBL": 0.4763, "Kr–C": 0.4673, "Molière": 0.502}, "formulas'_errors_in_%_of_r²SCAN's_distance": {"ZBL": 0.3, "Kr–C": -1.6, "Molière": 5.8}, "of_the_methods_but_Hartree–Fock": {"spread_in_%_of_r²SCAN's_distance": 0.1, "against_ZBL": "all stop the atoms closer together"}}]}, "momentum_transfer_cross_section": {"about": "The classical scattering integral of 1 − cos θ over the impact area, at that energy in the centre-of-mass frame, by our own quadrature. A calculated curve counts only where it's positive, so the pair's attraction is left out. The nuclear stopping is the energy that the moving atom loses to one at rest, integrated over the impact area, and so is that area times half its loss in a head-on collision. It's for the elements' mean masses, and leaves out electronic stopping.", "values": [{"energy_eV": 100, "area_Å²": {"r²SCAN": 4.62, "LDA": 4.58, "PBE0": 4.62, "ωB97M-V": 4.64, "Hartree–Fock": 4.67, "MP2": 4.61, "CCSD(T)": 4.63, "ZBL": 5.18, "Kr–C": 4.76, "Molière": 5.25}, "formulas'_errors_in_%_of_r²SCAN's_area": {"ZBL": 12.2, "Kr–C": 3.1, "Molière": 13.7}, "nuclear_stopping": {"Sr on Pd": {"energy_in_the_laboratory_eV": 182, "eV_Å²": {"r²SCAN": 417.0, "ZBL": 468.0}}, "Pd on Sr": {"energy_in_the_laboratory_eV": 221, "eV_Å²": {"r²SCAN": 506.0, "ZBL": 568.0}}}}, {"energy_eV": 300, "area_Å²": {"r²SCAN": 3.03, "LDA": 3.02, "PBE0": 3.03, "ωB97M-V": 3.04, "Hartree–Fock": 3.04, "MP2": 3.03, "CCSD(T)": 3.04, "ZBL": 3.18, "Kr–C": 3.0, "Molière": 3.43}, "formulas'_errors_in_%_of_r²SCAN's_area": {"ZBL": 4.9, "Kr–C": -1.1, "Molière": 13.2}, "nuclear_stopping": {"Sr on Pd": {"energy_in_the_laboratory_eV": 547, "eV_Å²": {"r²SCAN": 821.0, "ZBL": 861.0}}, "Pd on Sr": {"energy_in_the_laboratory_eV": 664, "eV_Å²": {"r²SCAN": 997.0, "ZBL": 1050.0}}}}, {"energy_eV": 1000, "area_Å²": {"r²SCAN": 1.74, "LDA": 1.74, "PBE0": 1.74, "ωB97M-V": 1.75, "Hartree–Fock": 1.75, "MP2": 1.75, "CCSD(T)": 1.75, "ZBL": 1.73, "Kr–C": 1.65, "Molière": 1.95}, "formulas'_errors_in_%_of_r²SCAN's_area": {"ZBL": -0.6, "Kr–C": -5.3, "Molière": 12.0}, "nuclear_stopping": {"Sr on Pd": {"energy_in_the_laboratory_eV": 1823, "eV_Å²": {"r²SCAN": 1580.0, "ZBL": 1570.0}}, "Pd on Sr": {"energy_in_the_laboratory_eV": 2215, "eV_Å²": {"r²SCAN": 1910.0, "ZBL": 1900.0}}}}, {"energy_eV": 3000, "area_Å²": {"r²SCAN": 0.913, "LDA": 0.911, "PBE0": 0.913, "ωB97M-V": 0.914, "Hartree–Fock": 0.915, "MP2": 0.914, "CCSD(T)": 0.914, "ZBL": 0.914, "Kr–C": 0.878, "Molière": 1.03}, "formulas'_errors_in_%_of_r²SCAN's_area": {"ZBL": 0.1, "Kr–C": -3.9, "Molière": 13.2}, "nuclear_stopping": {"Sr on Pd": {"energy_in_the_laboratory_eV": 5470, "eV_Å²": {"r²SCAN": 2470.0, "ZBL": 2480.0}}, "Pd on Sr": {"energy_in_the_laboratory_eV": 6644, "eV_Å²": {"r²SCAN": 3010.0, "ZBL": 3010.0}}}}]}, "electronic_states": {"about": "In r²SCAN. The screening is the energy as a share of the bare nuclei's repulsion. The spin is the excess of electrons with one spin over those with the other, or 2S. Where S² is well over S(S + 1), the determinant mixes several spin states, and its spin needn't be the true ground state's. Other methods' spins are given where their lowest configuration's differs. A dipole is positive if the second atom's end is. The next configuration's energy is over the lowest's, and is given only where one that was run lies within 1 eV. It has to differ in its numbers of σ, π, δ or φ electrons, or of doubly filled orbitals.", "values": [{"distance_Å": 0.3, "screening": 0.125, "electrons": "31 σ, 37 π, 12 δ, 4 φ", "spin": 2, "S²": 2.01, "highest_filled_level_eV": -3.2, "dipole_D": 2.13, "next_configuration_eV": 0.51, "starts_tried": 15}, {"distance_Å": 0.35, "screening": 0.0987, "electrons": "32 σ, 36 π, 12 δ, 4 φ", "spin": 0, "S²": 0.52, "highest_filled_level_eV": -2.86, "dipole_D": 1.49, "spin_in_other_methods": {"Hartree–Fock": 2}, "next_configuration_eV": 0.1, "starts_tried": 20}, {"distance_Å": 0.4, "screening": 0.0801, "electrons": "33 σ, 36 π, 12 δ, 3 φ", "spin": 2, "S²": 2.0, "highest_filled_level_eV": -1.36, "dipole_D": -0.05, "starts_tried": 33}, {"distance_Å": 0.45, "screening": 0.0633, "electrons": "34 σ, 37 π, 12 δ, 1 φ", "spin": 4, "S²": 6.0, "highest_filled_level_eV": -2.78, "dipole_D": -1.47, "spin_in_other_methods": {"LDA": 2, "PBE0": 2, "ωB97M-V": 2, "MP2": 2, "CCSD(T)": 2}, "next_configuration_eV": 0.18, "starts_tried": 28}, {"distance_Å": 0.5, "screening": 0.0507, "electrons": "36 σ, 36 π, 12 δ", "spin": 0, "S²": 0.0, "highest_filled_level_eV": -3.41, "dipole_D": -2.79, "spin_in_other_methods": {"Hartree–Fock": 2}, "next_configuration_eV": 0.05, "starts_tried": 22}, {"distance_Å": 0.6, "screening": 0.0343, "electrons": "35 σ, 37 π, 12 δ", "spin": 2, "S²": 2.01, "highest_filled_level_eV": -2.52, "dipole_D": -3.65, "spin_in_other_methods": {"LDA": 0, "ωB97M-V": 0, "MP2": 0, "CCSD(T)": 0}, "next_configuration_eV": 0.35, "starts_tried": 17}, {"distance_Å": 0.7, "screening": 0.0241, "electrons": "35 σ, 37 π, 12 δ", "spin": 2, "S²": 2.01, "highest_filled_level_eV": -2.3, "dipole_D": -4.71, "spin_in_other_methods": {"LDA": 0, "ωB97M-V": 0, "Hartree–Fock": 0, "CCSD(T)": 0}, "next_configuration_eV": 0.23, "starts_tried": 16}, {"distance_Å": 0.8, "screening": 0.0167, "electrons": "36 σ, 36 π, 12 δ", "spin": 0, "S²": 0.0, "highest_filled_level_eV": -2.96, "dipole_D": -3.15, "next_configuration_eV": 0.51, "starts_tried": 12}, {"distance_Å": 0.9, "screening": 0.0113, "electrons": "36 σ, 36 π, 12 δ", "spin": 0, "S²": 0.0, "highest_filled_level_eV": -3.25, "dipole_D": -3.17, "starts_tried": 8}, {"distance_Å": 1.0, "screening": 0.00759, "electrons": "36 σ, 36 π, 12 δ", "spin": 0, "S²": 0.0, "highest_filled_level_eV": -3.34, "dipole_D": -3.77, "starts_tried": 8}, {"distance_Å": 1.1, "screening": 0.00514, "electrons": "36 σ, 36 π, 12 δ", "spin": 0, "S²": 0.0, "highest_filled_level_eV": -3.32, "dipole_D": -4.35, "starts_tried": 8}, {"distance_Å": 1.2, "screening": 0.00349, "electrons": "36 σ, 36 π, 12 δ", "spin": 0, "S²": 0.0, "highest_filled_level_eV": -3.28, "dipole_D": -4.74, "next_configuration_eV": 0.97, "starts_tried": 8}, {"distance_Å": 1.3, "screening": 0.00235, "electrons": "36 σ, 36 π, 12 δ", "spin": 0, "S²": 0.0, "highest_filled_level_eV": -3.25, "dipole_D": -4.91, "next_configuration_eV": 0.94, "starts_tried": 8}, {"distance_Å": 1.4, "screening": 0.00155, "electrons": "36 σ, 36 π, 12 δ", "spin": 0, "S²": 0.0, "highest_filled_level_eV": -3.26, "dipole_D": -4.88, "next_configuration_eV": 0.96, "starts_tried": 8}, {"distance_Å": 1.5, "screening": 0.000989, "electrons": "36 σ, 36 π, 12 δ", "spin": 0, "S²": 0.0, "highest_filled_level_eV": -3.31, "dipole_D": -4.72, "next_configuration_eV": 0.97, "starts_tried": 8}, {"distance_Å": 1.6, "screening": 0.000591, "electrons": "36 σ, 36 π, 12 δ", "spin": 0, "S²": 0.0, "highest_filled_level_eV": -3.37, "dipole_D": -4.54, "next_configuration_eV": 0.94, "starts_tried": 8}, {"distance_Å": 1.8, "screening": 0.00012, "electrons": "36 σ, 36 π, 12 δ", "spin": 0, "S²": 0.0, "highest_filled_level_eV": -3.53, "dipole_D": -4.34, "starts_tried": 8}, {"distance_Å": 2.0, "screening": -0.000105, "electrons": "36 σ, 36 π, 12 δ", "spin": 0, "S²": 0.0, "highest_filled_level_eV": -3.67, "dipole_D": -4.33, "starts_tried": 8}, {"distance_Å": 2.2, "screening": -0.000211, "electrons": "36 σ, 36 π, 12 δ", "spin": 0, "S²": 0.0, "highest_filled_level_eV": -3.75, "dipole_D": -4.44, "starts_tried": 12}]}, "convergence_with_the_basis": [{"distance_Å": 0.5, "r²SCAN_eV": {"double_zeta": 2570.1, "triple_zeta": 2551.2, "quadruple_zeta": 2547.3}, "triple_over_quadruple_in_%": 0.2}, {"distance_Å": 0.9, "r²SCAN_eV": {"double_zeta": 317.3, "triple_zeta": 315.3, "quadruple_zeta": 314.2}, "triple_over_quadruple_in_%": 0.3}, {"distance_Å": 1.4, "r²SCAN_eV": {"double_zeta": 28.56, "triple_zeta": 27.94, "quadruple_zeta": 27.77}, "triple_over_quadruple_in_%": 0.6}, {"distance_Å": 1.8, "r²SCAN_eV": {"double_zeta": 1.801, "triple_zeta": 1.681, "quadruple_zeta": 1.625}, "triple_over_quadruple_in_%": 3.4}], "against_VASP": {"about": "How close VASP's PAW files can come. These are other runs than those above: r²SCAN without spin and with Fermi smearing of 0.3 eV, for the pair and its atoms, so that both codes treat spin and occupations alike. The values are free energies. VASP had its PBE-made files, a cubic box of 11 Å and the stated cutoff. Its error is against PySCF with all electrons, and includes those of its frozen cores, its overlapping spheres, its cutoff and its box, and that of PySCF's basis. The box's reached 3.5% in tests with Cs, at 3 eV. VASP's error is given as a percentage only where the all-electron repulsion is over 3 eV. A null is a run that didn't converge or finish, as VASP's may not where its spheres overlap far.", "values": [{"distance_Å": 1.0, "all_electrons_eV": 191.3, "VASP_eV": {"Sr_sv and Pd at 400 eV": 131.6, "Sr_sv and Pd_pv at 400 eV": 217.3, "Sr_sv_GW and Pd_sv_GW at 900 eV": 222.2}, "error_in_%": {"Sr_sv and Pd at 400 eV": -31.2, "Sr_sv and Pd_pv at 400 eV": 13.6, "Sr_sv_GW and Pd_sv_GW at 900 eV": 16.1}}, {"distance_Å": 1.1, "all_electrons_eV": 118.0, "VASP_eV": {"Sr_sv and Pd at 400 eV": 84.94, "Sr_sv and Pd_pv at 400 eV": 146.2, "Sr_sv_GW and Pd_sv_GW at 900 eV": 141.7}, "error_in_%": {"Sr_sv and Pd at 400 eV": -28.0, "Sr_sv and Pd_pv at 400 eV": 24.0, "Sr_sv_GW and Pd_sv_GW at 900 eV": 20.1}}, {"distance_Å": 1.2, "all_electrons_eV": 73.51, "VASP_eV": {"Sr_sv and Pd at 400 eV": 59.64, "Sr_sv and Pd_pv at 400 eV": 97.76, "Sr_sv_GW and Pd_sv_GW at 900 eV": 87.93}, "error_in_%": {"Sr_sv and Pd at 400 eV": -18.9, "Sr_sv and Pd_pv at 400 eV": 33.0, "Sr_sv_GW and Pd_sv_GW at 900 eV": 19.6}}, {"distance_Å": 1.3, "all_electrons_eV": 45.8, "VASP_eV": {"Sr_sv and Pd at 400 eV": 43.69, "Sr_sv and Pd_pv at 400 eV": 63.12, "Sr_sv_GW and Pd_sv_GW at 900 eV": 53.03}, "error_in_%": {"Sr_sv and Pd at 400 eV": -4.6, "Sr_sv and Pd_pv at 400 eV": 37.8, "Sr_sv_GW and Pd_sv_GW at 900 eV": 15.8}}, {"distance_Å": 1.4, "all_electrons_eV": 28.15, "VASP_eV": {"Sr_sv and Pd at 400 eV": 29.73, "Sr_sv and Pd_pv at 400 eV": 38.97, "Sr_sv_GW and Pd_sv_GW at 900 eV": 31.07}, "error_in_%": {"Sr_sv and Pd at 400 eV": 5.6, "Sr_sv and Pd_pv at 400 eV": 38.4, "Sr_sv_GW and Pd_sv_GW at 900 eV": 10.4}}, {"distance_Å": 1.5, "all_electrons_eV": 16.81, "VASP_eV": {"Sr_sv and Pd at 400 eV": 18.76, "Sr_sv and Pd_pv at 400 eV": 22.99, "Sr_sv_GW and Pd_sv_GW at 900 eV": 17.65}, "error_in_%": {"Sr_sv and Pd at 400 eV": 11.6, "Sr_sv and Pd_pv at 400 eV": 36.8, "Sr_sv_GW and Pd_sv_GW at 900 eV": 5.0}}, {"distance_Å": 1.6, "all_electrons_eV": 9.524, "VASP_eV": {"Sr_sv and Pd at 400 eV": 11.02, "Sr_sv and Pd_pv at 400 eV": 12.88, "Sr_sv_GW and Pd_sv_GW at 900 eV": 9.613}, "error_in_%": {"Sr_sv and Pd at 400 eV": 15.7, "Sr_sv and Pd_pv at 400 eV": 35.2, "Sr_sv_GW and Pd_sv_GW at 900 eV": 0.9}}, {"distance_Å": 1.8, "all_electrons_eV": 1.924, "VASP_eV": {"Sr_sv and Pd at 400 eV": 2.566, "Sr_sv and Pd_pv at 400 eV": 2.919, "Sr_sv_GW and Pd_sv_GW at 900 eV": 1.876}}, {"distance_Å": 2.0, "all_electrons_eV": -1.069, "VASP_eV": {"Sr_sv and Pd at 400 eV": -0.806, "Sr_sv and Pd_pv at 400 eV": -0.72, "Sr_sv_GW and Pd_sv_GW at 900 eV": -1.068}}, {"distance_Å": 2.2, "all_electrons_eV": -2.157, "VASP_eV": {"Sr_sv and Pd at 400 eV": -2.067, "Sr_sv and Pd_pv at 400 eV": -2.031, "Sr_sv_GW and Pd_sv_GW at 900 eV": -2.154}}]}, "notes_on_the_results": {"doubts": ["At 0.7 Å a coupled-cluster amplitude is over 0.25, so one determinant describes the pair poorly, and MP2 and CCSD(T) are less sure there."]}, "run_times": ["a free atom's levels in PySCF, in r²SCAN and then Hartree–Fock, to choose its frozen core, 2 runs (1 atoms): 3 to 4 s each on 16 vCPUs (AMD EPYC).", "all-electron runs of a free atom in PySCF: a search of its configurations in r²SCAN, and then LDA, PBE0, ωB97M-V, Hartree–Fock, MP2 and CCSD(T), 2 runs (1 atoms): 34 to 75 s each on 16 vCPUs (AMD EPYC).", "all-electron runs of the pair at each distance in PySCF: a search of its configurations in r²SCAN, and then LDA, PBE0, ωB97M-V, Hartree–Fock, MP2 and CCSD(T) (2 atoms): 9,486 s on 32 vCPUs (Intel Xeon).", "a search of the pair's configurations, in all-electron Hartree–Fock in PySCF (2 atoms): 1,506 s on 16 vCPUs (AMD EPYC).", "all-electron runs of a free atom in PySCF, from each high-spin filling of its s and d orbitals: r²SCAN, LDA, PBE0, ωB97M-V, Hartree–Fock, MP2 and CCSD(T) (1 atoms): 77 s on 16 vCPUs (AMD EPYC).", "all-electron r²SCAN single points without spin in PySCF, of the pair and its atoms (2 atoms): 171 s on 16 vCPUs (AMD EPYC)."]}